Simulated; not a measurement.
{"material": "amorphous B₅₃N₂₆Si₂₁ at 2.115 g/cm³", "nominal_atomic_percent": {"B": 53.0, "N": 26.0, "Si": 21.0}, "how_its_cells_were_made": "Learned potentials (NEPs) cooled 6 melts of about 100 atoms (starting temperature 3000 to 3300 K) at 7.1 to 120 K/ps, at the stated density. Of several coolings of each, the amorphous one of lowest energy was annealed by the learned potential PET-MAD. The amorphous ones were 4 from NEP89. VASP, in r²SCAN+rVV10 without spin, then relaxed each glass's atoms at 0 K. Springs hindered gas molecules from forming while it was hot. The density is an input. So fast a quench leaves far more dangling bonds than a real film has, and the composition may really crystallise or unmix.", "cells": 4, "density": {"method": "It's an input.", "g_per_cm3": 2.11}, "pressure": {"method": "The static pressure at that density, in r²SCAN+rVV10 by our DFT code.", "known_error": "It was within 1.5 GPa of VASP's in 19 films. It depends on the quench, and isn't a prediction of a deposited film's stress.", "gpa": -2.9}, "thermal_conductivity": {"method": "Calculated by the harmonic theory of Allen and Feldman, in r²SCAN+rVV10 without spin, by our plane-wave PAW DFT code. That relaxed each cell's atoms again at its volume, to 0.003 eV/Å, and found its force constants by perturbation theory, at 500 eV and the k-point (¼, ¼, ¼). They were interpolated to 4×4×4 wavevectors, with the long-ranged forces of the Born charges. Those forces are left out in cells 2, 3 and 4, and the levels there are smeared by 0.05 eV. A mode's diffusivity sums its couplings to the others by the heat flux, and we gave that sum's delta function a Gaussian's standard deviation of 1.8 to 1.9 meV, which is four spacings of the lower half of the modes. The modes have Bose–Einstein statistics, and the structure is frozen at every temperature. Anharmonicity, the long free paths of sound waves, any electrons' heat and a film's interfaces are left out.", "known_error": "It failed its check, and can read far too low. For 17 films of silicon nitride, silicon and carbon at room temperature, it gave a median 0.7 of the measured value, and 0.4 to 1.0 for eight in ten. It told them apart no better than one constant does. Hydrogenated silicon came out at a third of the measured value, and a bulk diamond-like carbon at under a tenth. Three carbon films read 0.8 to 1.5 at room temperature, and 0.4 to 0.9 at 100 K.", "numerical_tests": "In tests on ten networks' cells, more k-points moved the value at 300 K by 1% or less, and the Born charges' forces by up to 3%. Twice the atoms raised silicon's by 11%. VASP's force constants, with our own sum, agreed within about 1% in one cell.", "cautions": ["Some of these results are doubtful; see the notes after them."], "at_300_k_w_per_m_k": 0.958, "its_standard_error_over_the_cells": 0.02, "by_cell_at_300_k_w_per_m_k": {"1": 0.915, "2": 0.952, "3": 0.989, "4": 0.975}, "thermal_diffusivity_at_300_k_mm2_per_s": 0.507, "by_temperature_w_per_m_k": {"100 K": 0.388, "150 K": 0.596, "200 K": 0.754, "250 K": 0.871, "300 K": 0.958, "400 K": 1.07, "500 K": 1.14, "600 K": 1.18}, "notes_on_the_results": {"cautions": ["In cells 1, 2 and 4, halving or doubling the Gaussian changes the value at 100 K by 12 to 14%.", "Cell 2: Its response to a field was very uneven, or off by over 10% by the program's estimate, so it was run again without the field."]}}, "minimum_thermal_conductivity": {"method": "Cahill and Pohl's formula, for comparison, with the speeds of sound from Voigt's averages of VASP's r²SCAN+rVV10 elastic constants. For those a learned potential proposed how the ions follow a strain.", "known_error": "For 17 films, the value at 300 K was a median 0.75 of the measured one, and 0.55 to 1.5 for eight in ten. It told them apart no better than one constant does.", "longitudinal_and_transverse_speeds_km_per_s": [9.32, 5.4], "at_300_k_w_per_m_k": 1.5, "at_high_temperature_w_per_m_k": 2.1}, "thermodynamics": {"method": "Our harmonic sums over the same r²SCAN+rVV10 modes of our DFT code, at constant volume.", "known_error": "They weren't checked against measurements. They leave out anharmonicity, expansion, the glass transition and the configurational entropy.", "heat_capacity_j_per_g_k": {"100 K": 0.234, "150 K": 0.424, "200 K": 0.603, "250 K": 0.76, "300 K": 0.894, "400 K": 1.1, "500 K": 1.24, "600 K": 1.33}, "vibrational_entropy_at_300_k_j_per_k_and_mole_of_atoms": 10.6, "zero_point_energy_mev_per_atom": 114.0}, "vibrations": {"method": "Our sums over the same harmonic r²SCAN+rVV10 modes and Allen–Feldman diffusivities of our DFT code, with the cells pooled. A participation ratio is 1 where all atoms share a mode's energy equally.", "known_error": "They weren't checked against measurements. In four cells of various glasses, VASP's wavenumbers agreed within about 5 cm⁻¹ (root mean square). So small a cell describes the lowest band poorly, and overstates a localised mode's participation ratio.", "columns": ["per cent of the modes", "their mean diffusivity in mm²/s", "per cent of the conductivity at 300 K", "their mean participation ratio at Γ", "per cent of the infrared intensity at Γ, by the Born charges of cell 1"], "by_wavenumber_per_cm": {"0 to 100": [1.6, 1.748, 9.7, 0.18, 0.2], "100 to 200": [8.6, 0.797, 23.7, 0.33, 0.7], "200 to 300": [10.7, 0.628, 21.6, 0.37, 0.9], "300 to 400": [11.2, 0.529, 17.0, 0.41, 2.6], "400 to 500": [11.4, 0.429, 12.1, 0.43, 3.2], "500 to 600": [10.9, 0.315, 7.2, 0.39, 3.4], "600 to 700": [9.8, 0.262, 4.4, 0.35, 3.7], "700 to 800": [7.4, 0.209, 2.1, 0.28, 4.0], "800 to 900": [6.2, 0.15, 1.0, 0.22, 7.2], "900 to 1000": [5.4, 0.118, 0.5, 0.19, 6.4], "1000 to 1100": [4.9, 0.084, 0.2, 0.14, 11.7], "1100 to 1200": [4.6, 0.103, 0.2, 0.15, 14.4], "1200 to 1300": [4.3, 0.099, 0.1, 0.13, 27.8], "1300 to 1400": [2.4, 0.074, 0.0, 0.09, 10.5], "1400 to 1500": [0.5, 0.025, 0.0, 0.06, 3.2]}}, "notes_on_the_results": {"remarks": ["2 of the 6 melts ended with crystallites or stacked layers, and are left out."]}, "run_times": ["r²SCAN+rVV10 relaxation, perturbation theory with a field and Allen–Feldman sums in our DFT code, 2 runs (99 to 101 atoms): 487 to 709 s each on 16 vCPUs (AMD EPYC).", "r²SCAN+rVV10 relaxation, perturbation theory and Allen–Feldman sums in our DFT code, 3 runs (99 to 101 atoms): 423 to 453 s each on 16 vCPUs (AMD EPYC)."]}